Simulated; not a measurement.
{"subject": "Diffusion of one Ru adatom on Ru(0001) with Ni in a quarter of its top layer", "series": ["Adatoms on Ru(0001) with Ni in a quarter of its top layer, in which the adatom changes", "Ru adatoms on Ru(0001), with a solute in a quarter of its top layer, in which the solute changes"], "substrate": "The cell has Ni₄Ru₆₀ and one adatom, in 10.79 × 10.79 Å at 60°, and is 21.9 Å high. It was cut from the hcp crystal (a = 2.697 Å in r²SCAN+rVV10, and r²SCAN+rVV10's c/a of 1.577), with close-packed rows along x, and its lowest 32 atoms are held. The added element's arrangement is a chosen model, p(2×2), and wasn't compared with others, such as mixed, clustered or misfitted ones. The clean slab was relaxed in each semilocal method, also from one random shake, which found nothing lower by over 0.02 eV. No other reconstruction was tried, whatever the real face does.", "method": {"r²SCAN+rVV10": "Plane-wave PAW in the DFT code, with a cutoff of 510 eV (the middle of a smooth one), 3 × 3 k-points centred on Γ, Gaussian smearing of 0.15 eV extrapolated to zero, and a dipole correction. Spin is collinear, with a free moment. Each site and saddle is converged to 0.03 eV/Å on DFT's own forces, and each saddle's DFT curvature along its path is negative or nearly zero, unless a doubt says otherwise. Forces had an SCF tolerance of 1e-6 eV an atom, which is looser than the default. Each energy had the default, and the program's search for lower electronic states.", "PBEsol": "Converged in the same way at its own lattice constant (-0.2%), with a cutoff of 420 eV. Its points began at r²SCAN+rVV10's, and it had no search of its own for other sites or paths.", "RPBE": "Converged in the same way at its own lattice constant (+1.4%), with a cutoff of 420 eV. Its points began at r²SCAN+rVV10's, and it had no search of its own for other sites or paths.", "search": "The learned potential PET-OMat-S v1.0.0, corrected to this case's 20 r²SCAN+rVV10 points, proposed the structures. From 9 unlike places it found 4 sites and traced 3 paths between sites, and 1 exchange with one surface atom, of which DFT followed the lowest if it came within about 0.6 eV of the hops. Every energy here is DFT's, but which sites a saddle joins, and the stability of each point in other directions, rest on that corrected potential. An exchange that DFT didn't follow can still end far below the adatom's lowest site.", "left_out": "The energies have no zero-point or thermal part, and no spin–orbit coupling. The cell is neutral, and the surface has no defects but those named."}, "known_errors": ["No measurement on a strained, capped, alloyed or partly covered metal was compared. Against 87 measured barriers on flat faces, mostly of metals, r²SCAN+rVV10's median error is 26% (0.08 eV), more often too high than too low, which misses our mark of 20%. Between cases that share an adatom or a substrate and differ by over 0.1 eV, it has the right order in 169 of 186 pairs, with a mean error of 47% of the mean difference. The measurements have errors too, and those of different laboratories sometimes differ severalfold. On the 67 that all three have, the median errors are 25% in r²SCAN+rVV10, 26% in PBEsol and 19% in RPBE.", "Against 26 measured adsorption energies of metal atoms, nearly all on metals, r²SCAN+rVV10's median error is 26% (0.53 eV; always guessing the measured median gives 15%), and it binds too strongly in 21. That misses our mark of 10%.", "A harder search from other starts, begun on another potential, was made for 24 random cases of this sort. It changed none of 31 barriers by over 0.03 eV, and 2 more had a value in only one of the searches. Rearranged structures are only met by chance, and it met one over 0.1 eV below the usual search's lowest in 1 of those cases. In one its lowest site was 1.6 eV (20%) higher.", "In 15 random cases on flat metals, two more layers with a finer k-mesh and more vacuum changed barriers by a mean of 0.01 eV (2% of their mean size) and at most 0.03 eV, and adsorption energies by a mean of 0.04 eV (1% or less of their mean size) and at most 0.14 eV. In 1 case the larger cell gave no barrier. In one more the two cells' lowest sites were unlike structures, 2.8 eV apart.", "In 11 random cases on flat metals, a wider cell changed barriers by a mean of 0.01 eV (3% of their mean size) and at most 0.07 eV, and adsorption energies by a mean of 0.04 eV (1% of their mean size) and at most 0.11 eV. In one more the two cells' lowest sites were unlike structures, 1.1 eV apart."], "meanings": "An adsorption energy is from the clean slab and the free atom, and is negative where the atom binds. A barrier for hopping is the highest saddle on the lowest route that was found from the adatom's lowest site to a copy of it, less that site's energy. A structure counts as rearranged, and not as a site, if an atom of the slab has left its place, or if the adatom lies over 2 Å below where it would touch the slab from above (by covalent radii).", "energies_eV": {"barrier for hopping, in the easiest direction": {"r²SCAN+rVV10": 0.707, "PBEsol": 0.93, "RPBE": 0.903}, "adsorption energy": {"r²SCAN+rVV10": -5.399, "PBEsol": -6.424, "RPBE": -4.95}}, "agreement_between_methods": ["The barrier for hopping spans 0.223 eV among these 3 methods, or 26% of their mean size.", "The adsorption energy spans 1.474 eV among these 3 methods, or 26% of their mean size.", "They agree on the sign of each energy that more than one of them gives."], "rates_per_second": {"about": "At 25, 100, 250 and 400 °C, for crossing one copy of that saddle from the site that its barrier counts from, by transition-state theory with no tunnelling or recrossing. Every method takes r²SCAN+rVV10's prefactors, which treat the adatom alone, on a held slab, as a quantum harmonic oscillator. The prefactors haven't been checked against measurements, and an error of 0.1 eV in a barrier changes a rate 49-fold at 25 °C and 5.6-fold at 400 °C.", "hopping, in the easiest direction": {"prefactor": "5.8e12, 5.7e12, 5.6e12, 5.6e12 (from vibrations of 3.9, 3.9 and 6.7 THz at the site, and 3.8 and 4.9 THz across the saddle)", "r²SCAN+rVV10": "6.5e0, 1.6e3, 8.7e5, 2.8e7", "PBEsol": "1.1e-3, 1.6e0, 6.2e3, 6.1e5", "RPBE": "3.1e-3, 3.6e0, 1.1e4, 9.7e5", "fastest_over_slowest": "5.9e3, 1.0e3, 1.4e2, 47"}}, "routes_in_r²SCAN+rVV10": {"barrier for hopping, in the easiest direction": "Routes of this height span the whole plane. On the corrected potential one of them has 4 moves, of 1.6, 1.5, 1.5 and 1.6 Å, and advances by (-5.4, 0.0) Å."}, "sites_and_saddles_in_r²SCAN+rVV10": {"lowest site": {"place": "an hcp hollow (above an atom of the second layer)", "nearest_neighbours_A": "3 Ru at 2.34", "height_over_the_clean_slab's_outermost_atom_A": 1.63, "most_displaced_atom_of_the_slab": "Ru, by 0.17 Å", "adatom's_Bader_charge_e": -0.06, "adatom's_Hirshfeld_moment_muB": 0.0, "change_in_the_work_function_eV": -0.35, "atoms_around_the_adatom_A": "Ru 0.00 0.00 0.00; Ru -1.50 -0.87 -1.57; Ru 1.50 -0.87 -1.57; Ru 0.00 1.74 -1.57; Ni -2.72 1.57 -1.62; Ni 2.72 1.57 -1.62; Ni 0.00 -3.14 -1.62; Ru 0.00 0.00 -3.68"}, "saddle of the hop": {"energy_over_the_lowest_site_eV": 0.707, "place": "0.3 Å from a bridge", "nearest_neighbours_A": "1 Ni at 2.32, 1 Ru at 2.33, 1 Ru at 2.62", "height_over_the_clean_slab's_outermost_atom_A": 1.74, "most_displaced_atom_of_the_slab": "Ni, by 0.20 Å", "adatom's_Bader_charge_e": 0.03, "adatom's_Hirshfeld_moment_muB": 2.13, "cell's_moment_muB": 3.45, "change_in_the_work_function_eV": -0.35, "adatom's_rough_share_of_the_motion_along_the_path": 0.86, "atoms_around_the_adatom_A": "Ru 0.00 0.00 0.00; Ni -0.47 -1.46 -1.74; Ru 1.05 1.21 -1.68; Ru -1.75 1.02 -1.67; Ru 2.29 -1.28 -1.70; Ru -3.10 -1.28 -1.73; Ru -0.37 3.42 -1.73; Ru 0.95 -0.50 -3.77; Ru 0.95 -3.65 -1.74; Ru 3.64 1.07 -1.74; Ru -1.71 -0.50 -3.78"}, "other site 1": {"energy_over_the_lowest_site_eV": 0.382, "place": "an hcp hollow (above an atom of the second layer)", "nearest_neighbours_A": "1 Ru at 2.33, 1 Ru at 2.34, 1 Ni at 2.39", "height_over_the_clean_slab's_outermost_atom_A": 1.63, "most_displaced_atom_of_the_slab": "Ru, by 0.20 Å", "adatom's_Bader_charge_e": -0.01, "adatom's_Hirshfeld_moment_muB": 1.48, "cell's_moment_muB": 1.66, "change_in_the_work_function_eV": -0.32, "atoms_around_the_adatom_A": "Ru 0.00 0.00 0.00; Ru 0.00 1.73 -1.57; Ru 1.50 -0.86 -1.57; Ni -1.53 -0.88 -1.61; Ru 2.67 1.54 -1.62; Ru -2.73 1.51 -1.62; Ru -0.05 -3.12 -1.62; Ru -0.02 -0.01 -3.65"}}, "clean_surface": {"work_function_eV": {"r²SCAN+rVV10": 5.01, "PBEsol": 5.07, "RPBE": 4.73}, "top_layer's_d_band_centre_from_the_Fermi_level_eV": {"r²SCAN+rVV10": {"Ni": -1.58, "Ru": -1.55}}}, "free_atom": {"moment_muB": {"r²SCAN+rVV10": 4.0, "PBEsol": 4.0, "RPBE": 4.0}}, "run_times": ["r²SCAN+rVV10 relaxation of a bulk metal in the DFT code (2 atoms): 12 s on 8 vCPUs (AMD EPYC).", "r²SCAN+rVV10 relaxation of a clean slab (64 atoms): 977 s on 16 vCPUs (AMD EPYC).", "search for sites and paths on the learned potential PET-OMat-S v1.0.0 (65 atoms): 192 s on 8 vCPUs (AMD EPYC).", "r²SCAN+rVV10 single points that steer the search in the DFT code, 4 runs (65 atoms): 172 to 359 s each on 16 vCPUs (AMD EPYC).", "search for sites and paths on the learned potential PET-OMat-S v1.0.0, corrected to the DFT points so far, 3 runs (65 atoms): 154 to 173 s each on 8 vCPUs (AMD EPYC, Intel Xeon).", "r²SCAN+rVV10 points that settle a minimum, and its search for lower states, in the DFT code, 2 runs (65 atoms): 808 to 839 s each on 16 vCPUs (AMD EPYC).", "r²SCAN+rVV10 points that settle a saddle, and its search for lower states, in the DFT code, 2 runs (65 atoms): 1,121 to 1,526 s each on 16 vCPUs (AMD EPYC, Intel Xeon).", "r²SCAN+rVV10 single point of a clean slab, with the search for lower states, in the DFT code (64 atoms): 1,201 s on 16 vCPUs (AMD EPYC).", "r²SCAN+rVV10 states of a free atom in the DFT code (1 atoms): 43 s on 8 vCPUs (AMD EPYC).", "r²SCAN+rVV10 single points for the adatom's vibrations in the DFT code, 2 runs (65 atoms): 325 to 772 s each on 16 vCPUs (AMD EPYC).", "PBEsol relaxation of a bulk metal in the DFT code (2 atoms): 8 s on 8 vCPUs (AMD EPYC).", "PBEsol relaxation of a clean slab, 2 runs (64 atoms): 35 to 340 s each on 16 vCPUs (AMD EPYC).", "PBEsol single point of a clean slab, with the search for lower states, in the DFT code (64 atoms): 303 s on 16 vCPUs (AMD EPYC).", "PBEsol states of a free atom in the DFT code (1 atoms): 14 s on 8 vCPUs (AMD EPYC).", "PBEsol points that settle a minimum, and its search for lower states, in the DFT code (65 atoms): 301 s on 16 vCPUs (AMD EPYC).", "PBEsol points that settle a saddle, and its search for lower states, in the DFT code, 2 runs (65 atoms): 330 to 669 s each on 16 vCPUs (AMD EPYC).", "RPBE relaxation of a bulk metal in the DFT code (2 atoms): 8 s on 8 vCPUs (AMD EPYC).", "RPBE relaxation of a clean slab, 2 runs (64 atoms): 28 to 346 s each on 16 vCPUs (AMD EPYC).", "RPBE single point of a clean slab, with the search for lower states, in the DFT code (64 atoms): 309 s on 16 vCPUs (Intel Xeon).", "RPBE states of a free atom in the DFT code (1 atoms): 16 s on 8 vCPUs (AMD EPYC).", "RPBE points that settle a minimum, and its search for lower states, in the DFT code (65 atoms): 343 s on 16 vCPUs (Intel Xeon).", "RPBE points that settle a saddle, and its search for lower states, in the DFT code, 2 runs (65 atoms): 409 to 509 s each on 16 vCPUs (AMD EPYC, Intel Xeon)."]}